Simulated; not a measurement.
{"formula": "AgGaTeS", "space_group": "I2_12_12_1", "property": "band gap", "method": {"name": "HSE06, without phonons or spin–orbit coupling, but for the values that name the coupling", "program": "dft", "known_error": "In our tests on 80 compounds of Cu or Ag, HSE06 missed the measured gap by 0.35 eV on average, and was usually too narrow."}, "notes": ["The change that spin–orbit coupling makes to the gap is from HSE06 made self-consistent with it.", "Coordinates of k are in the reciprocal axes of the conventional cell."], "values": {"band_gap_eV": 1.59, "gap_type": "indirect, but nearly direct", "valence_top_at": "zone-boundary point k = (0, 0, 1)", "conduction_bottom_at": "Γ", "least_direct_gap_eV": 1.62, "least_direct_gap_at": "Γ", "band_gap_with_spin_orbit_eV": 1.51, "gap_type_with_spin_orbit": "direct, or nearly so", "least_direct_gap_with_spin_orbit_eV": 1.51}, "structure": {"cell": {"a": 5.803, "b": 6.272, "c": 11.094}, "sites": [["Ag", "4c", 0, 0.25, 0.0898], ["Ga", "4c", 0, 0.25, 0.6168], ["Te", "4a", 0.2521, 0, 0.25], ["S", "4b", 0.25, 0.5513, 0]], "relaxed_in": "r²SCAN+rVV10", "starting_structure": "a calculated one from the Open Quantum Materials Database"}, "ground_state": {"method": "r²SCAN+rVV10", "program": "dft", "energy_above_hull_meV_per_atom": 34, "band_gap_eV": 1.06, "band_gap_with_spin_orbit_eV": 1.03, "magnetic_order": "none"}, "run_times": {"this_property": ["HSE06 single point with band energies (8 atoms, 75 k-points, bands at 5 k-points): 36 s on 16 vCPUs (AMD EPYC).", "HSE06 single point (8 atoms, 16 k-points): 9 s on 16 vCPUs (AMD EPYC).", "HSE06+SOC single point (8 atoms, 16 k-points): 31 s on 16 vCPUs (AMD EPYC).", "Together these used 20 vCPU-minutes."]}}